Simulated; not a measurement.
{"formula": "Mg2Au2SbAs", "space_group": "Pm", "property": "Mössbauer parameters", "of": {"nucleus": "197Au"}, "method": {"name": "r²SCAN", "program": "dft", "known_error": "Those of linear gold(I) were 11 to 38% too small, and those of square-planar gold(III) up to 1.9 mm/s off, most of all where the measured one is near zero."}, "notes": ["Spin–orbit coupling is left out, which can move the gradients at and beside Au and Sb. In our tests it moved some heavy elements' by next to nothing, and Bi's in Bi₂Se₃ by over half.", "The line was fitted to shifts from −1.47 to +2.45 mm/s, so one outside that range may be further off."], "caution": "Some of these results are doubtful; see the notes after them.", "values": {"sites": {"Au1": {"isomer_shift_mm_per_s": null, "quadrupole_splitting_mm_per_s": -0.15, "Vzz_1e21_V_per_m2": -1.42, "asymmetry": 0.23, "Vzz_axis": "at 22° to its shortest bond (to Mg)"}, "Au2": {"isomer_shift_mm_per_s": null, "quadrupole_splitting_mm_per_s": -0.15, "Vzz_1e21_V_per_m2": -1.33, "asymmetry": 0.43, "Vzz_axis": "at 19° to its shortest bond (to Mg)"}, "Au3": {"isomer_shift_mm_per_s": null, "quadrupole_splitting_mm_per_s": 0.16, "Vzz_1e21_V_per_m2": 1.45, "asymmetry": 0.29, "Vzz_axis": "towards a neighbouring Sb"}, "Au4": {"isomer_shift_mm_per_s": null, "quadrupole_splitting_mm_per_s": -0.33, "Vzz_1e21_V_per_m2": -2.98, "asymmetry": 0.53, "Vzz_axis": "at 22° to its shortest bond (to As)"}, "Au5": {"isomer_shift_mm_per_s": null, "quadrupole_splitting_mm_per_s": 0.24, "Vzz_1e21_V_per_m2": 2.28, "asymmetry": 0.01, "Vzz_axis": "along its bonds to As and Mg"}, "Au6": {"isomer_shift_mm_per_s": null, "quadrupole_splitting_mm_per_s": 0.25, "Vzz_1e21_V_per_m2": 2.31, "asymmetry": 0.47, "Vzz_axis": "along its bonds to As and Mg"}, "Au7": {"isomer_shift_mm_per_s": null, "quadrupole_splitting_mm_per_s": 0.36, "Vzz_1e21_V_per_m2": 3.41, "asymmetry": 0.0, "Vzz_axis": "along its bonds to As and Mg"}, "Au8": {"isomer_shift_mm_per_s": null, "quadrupole_splitting_mm_per_s": -0.22, "Vzz_1e21_V_per_m2": -2.1, "asymmetry": 0.07, "Vzz_axis": "along its bonds to Mg and Sb"}}}, "structure": {"cell": {"a": 10.999, "b": 4.507, "c": 10.995, "beta": 109.72}, "sites": [["Mg", "1a", 0, 0, 0], ["Mg", "1a", 0.2407, 0, 0.752], ["Mg", "1a", 0.4919, 0, 0.506], ["Mg", "1a", 0.7526, 0, 0.2675], ["Mg", "1b", 0.1231, 0.5, 0.3878], ["Mg", "1b", 0.3777, 0.5, 0.1335], ["Mg", "1b", 0.6128, 0.5, 0.874], ["Mg", "1b", 0.8728, 0.5, 0.6309], ["Au", "1a", 0.2444, 0, 0.5083], ["Au", "1a", 0.505, 0, 0.2623], ["Au", "1a", 0.7455, 0, 0.0063], ["Au", "1a", 0.9962, 0, 0.7533], ["Au", "1b", 0.1241, 0.5, 0.1259], ["Au", "1b", 0.3629, 0.5, 0.8757], ["Au", "1b", 0.6145, 0.5, 0.6243], ["Au", "1b", 0.8758, 0.5, 0.3876], ["Sb", "1a", 0.2489, 0, 0.2562], ["Sb", "1a", 0.4933, 0, 0.0046], ["Sb", "1a", 0.743, 0, 0.7526], ["Sb", "1b", 0.8731, 0.5, 0.1325], ["As", "1a", 0.9978, 0, 0.5091], ["As", "1b", 0.1188, 0.5, 0.8763], ["As", "1b", 0.3668, 0.5, 0.6292], ["As", "1b", 0.6253, 0.5, 0.3834]], "relaxed_in": "r²SCAN", "starting_structure": "a calculated one from the Open Quantum Materials Database"}, "ground_state": {"method": "r²SCAN", "program": "dft", "energy_above_hull_meV_per_atom": 30, "magnetic_order": "none"}, "notes_on_the_results": {"notes": ["The parameters are for atoms at rest. Velocities are for the γ ray of 77.3 keV. The splitting has the sign of eQVzz, for the ground level's tabulated quadrupole moment Q of +547 mb (Stone, IAEA, INDC(NDS)-0833, 2021). A site's number counts its element's sites in the structure's order.", "At Au1 the isomer shift comes out as +3.16 mm/s.", "At Au1, a coarser mesh of k-points changes the quadrupole splitting by 0.01 mm/s.", "At Au2 the isomer shift comes out as +3.14 mm/s.", "At Au2, a coarser mesh of k-points changes the quadrupole splitting by 0.01 mm/s.", "At Au3 the isomer shift comes out as +3.03 mm/s.", "At Au3, a coarser mesh of k-points changes the quadrupole splitting by 0.02 mm/s.", "At Au4 the isomer shift comes out as +3.16 mm/s.", "At Au5 the isomer shift comes out as +3.08 mm/s.", "At Au5, a coarser mesh of k-points changes the quadrupole splitting by 0.01 mm/s.", "At Au6 the isomer shift comes out as +3.05 mm/s.", "At Au6, a coarser mesh of k-points changes the quadrupole splitting by 0.01 mm/s.", "At Au7 the isomer shift comes out as +3.09 mm/s.", "At Au8 the isomer shift comes out as +3.22 mm/s.", "At Au8, a coarser mesh of k-points changes the quadrupole splitting by 0.01 mm/s.", "By Löwdin's projections in the DFT code, Au4's d orbitals hold 9.72 electrons, and dxy + dx²−y² − (dxz + dyz)/2 − dz² is 0.00, with z along the axis of Vzz; Au6's d orbitals hold 9.72 electrons, and dxy + dx²−y² − (dxz + dyz)/2 − dz² is 0.00, with z along the axis of Vzz; Au7's d orbitals hold 9.72 electrons, and dxy + dx²−y² − (dxz + dyz)/2 − dz² is 0.00, with z along the axis of Vzz. These counts move charge from anions to cations, so they compare only between sites with like neighbours, and to about 0.03 electron. A positive imbalance makes Vzz more positive, but uneven p orbitals, which aren't counted, often outweigh it.", "The isomer shift is against a source in Pt, from the density at the nucleus by a straight line that is fitted to the measured shifts of 12 sites. It misses those by nearly a fifth of their range, so the shift isn't given as a value."]}, "run_times": {"this_property": ["r²SCAN single point with electric field gradients (24 atoms, 350 k-points): 4.6 min on 16 vCPUs (Intel Xeon).", "r²SCAN single point with electric field gradients on a coarser k-mesh as a check (24 atoms, 180 k-points): 89 s on 16 vCPUs (Intel Xeon).", "r²SCAN single point (24 atoms, 180 k-points): 1.7 min on 16 vCPUs (Intel Xeon).", "Together these used 2.1 vCPU-hours."]}}